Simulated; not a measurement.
{"formula": "Sr2MgMoO6", "space_group": "I4/m", "property": "effective masses", "method": {"name": "r²SCAN without spin–orbit coupling or phonons, as the bare bands' conductivity masses, averaged over each edge's carriers at 300 K", "program": "The DFT code and BoltzTraP2 26.3.1", "known_error": "In our tests against HSE06 with spin–orbit coupling, r²SCAN's mean masses were 8% off for the electrons of 12 semiconductors and 13% off for the holes of nine, which were mostly too light."}, "notes": ["A carrier's mass is the harmonic mean over directions.", "The distance to the next band is the least at one k-point, among the states within 0.1 eV of the edge.", "Coordinates of k are in the reciprocal axes of the conventional cell.", "The remaining notes are on the crystal's structure and ground state.", "A measured crystal that otherwise matches it is reported with a distortion to a lower symmetry, which the calculated one lacks.", "The gap in r²SCAN is typically 20 to 30% too narrow, by our tests."], "structure": {"cell": {"a": 5.559, "c": 7.959}, "sites": [["Sr", "4d", 0, 0.5, 0.25], ["Mg", "2a", 0, 0, 0], ["Mo", "2b", 0, 0, 0.5], ["O", "4e", 0, 0, 0.259], ["O", "8h", 0.2239, 0.2945, 0]], "relaxed_in": "r²SCAN", "starting_structure": "a measured one from the Crystallography Open Database"}, "values": {"electron_mass_mₑ": 1.3, "electron_masses_by_direction_mₑ": {"in the ab plane": 1.6, "along c": 0.92}, "electron_density_of_states_mass_mₑ": 2.8, "effective_density_of_conduction_states_at_300_K_per_cm3": 1.2e+20, "conduction_bottom_at": "zone-boundary point k = (0.5, 0.5, 0)", "distance_to_the_next_conduction_band_eV": 0.56, "hole_mass_mₑ": 2.2, "hole_masses_by_direction_mₑ": {"in the ab plane": 3.2, "along c": 1.4}, "hole_density_of_states_mass_mₑ": 8.2, "effective_density_of_valence_states_at_300_K_per_cm3": 5.9e+20, "valence_top_at": "near k = (0.19, 0.17, 0)", "distance_to_the_next_valence_band_eV": 0.0}, "ground_state": {"method": "r²SCAN", "program": "dft", "energy_above_hull_meV_per_atom": 0, "magnetic_order": "none"}, "notes_on_the_results": {"notes": ["The remaining notes are on the crystal's structure and ground state.", "The crystal's relaxation began in space group P-1 with 10 atoms in the primitive cell, and ended within 0.03 Å of the higher symmetry of space group I4/m."]}, "run_times": {"this_property": ["r²SCAN single point with band energies, 5 runs (10 atoms, 4×4×4 k-mesh): from 5 s (bands at 268 k-points) to 9 s (bands at 244 k-points) on 16 vCPUs, summing to 32 s.", "r²SCAN single point with band energies (10 atoms, 4×4×4 k-mesh, bands at 1 k-point): 8 s on 4 vCPUs (Intel Xeon).", "BoltzTraP2, band interpolation and Boltzmann transport (10 atoms, 9 bands, 766 irreducible k-points): 33 s on 4 vCPUs (AMD EPYC).", "Together these used 11 vCPU-minutes."]}}